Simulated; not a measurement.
{"formula": "CaEuRh2Sn4", "space_group": "Amm2", "property": "relaxed structure and formation energy", "method": {"name": "r²SCAN", "program": "dft", "known_error": "On alloys and other crystals with few anions or none in our tests, it missed measured formation enthalpies by 0.05 eV per atom and volumes by 1.5% on average. Its competing phases and elements may have used any of our builds. Put on one zero, their energies agreed within 0.13 meV per atom in nine of ten, but about one magnetic run in fifty ended in another state."}, "notes": ["A learned potential took the relaxation's first steps, and DFT finished it. No distortion of lower symmetry was looked for, except any that an order of spins or orbitals brings, so the crystal may be unstable against one.", "The values with spin–orbit coupling rest on a further run, with no atom moved and the spins started along c. All the others leave it out.", "The hull is built from a list of measured and predicted phases of these elements, in the same method. Most of those were relaxed by a learned potential and then loosely by DFT, which in a few left the potential's cell as it was.", "In our tests the cohesive energies of 22 transition metals missed by 0.4 eV per atom on average, and a compound carries its elements' errors in proportion.", "The states at the Fermi level are averaged over about 0.1 eV.", "A label such as Rh1 counts that element's sites, in the structure's order.", "Our list of phases has no other structure of this formula, so none was compared.", "So a metal's formation energy can be about 0.1 eV too high for each Sn atom, as our fit to measured intermetallics also finds, with a wide scatter. That changes its energy above the hull only where elemental Sn is a competing phase.", "r²SCAN can choose the wrong magnetic order in a metal."], "caution": "Some of these results are doubtful; see the notes after them.", "values": {"formation_energy_eV_per_atom": -0.71, "energy_above_hull_meV_per_atom": 1, "cohesive_energy_eV_per_atom": 4.23, "band_gap_eV": 0.0, "states_at_fermi_level_per_eV_per_atom": 0.47, "unenhanced_sommerfeld_coefficient_mJ_per_K2_per_mol_of_atoms": 1.12, "density_g_per_cm3": 7.98, "volume_Å3_per_atom": 22.71, "magnetic_order": "antiferromagnetic", "kind_of_order_is_decided_in_this_method": false, "net_moment_μB_per_formula_unit": 0.0, "formation_energy_with_spin_orbit_eV_per_atom": -0.711, "band_gap_with_spin_orbit_eV": 0.0, "states_at_fermi_level_with_spin_orbit_per_eV_per_atom": 0.53, "dimensions_of_bonding": 3, "is_polar": true, "nearest_neighbours_Å": {"Rh–Sn": 2.73, "Ca–Rh": 3.05, "Eu–Rh": 3.05}, "neighbours": {"Ca": "3 Rh (1 at 3.05 and 2 at 3.33 Å) and 10 Sn (4 at 3.25, 2 at 3.52 and 4 at 3.56 Å)", "Eu": "3 Rh (1 at 3.05 and 2 at 3.33 Å) and 10 Sn (4 at 3.26, 2 at 3.54 and 4 at 3.55 Å)", "Rh1": "6 Sn (2 at 2.73 and 4 at 2.74 Å) and 3 Ca (1 at 3.05 and 2 at 3.33 Å)", "Rh2": "6 Sn (2 at 2.73 and 4 at 2.76 Å) and 3 Eu (1 at 3.05 and 2 at 3.33 Å)", "Sn1": "3 Rh (1 at 2.73 and 2 at 2.74 Å), 4 Sn (1 at 3.00, 2 at 3.24 and 1 at 3.35 Å), 2 Eu at 3.26 Å and 3 Ca (1 at 3.52 and 2 at 3.56 Å)", "Sn2": "3 Rh (1 at 2.73 and 2 at 2.76 Å), 4 Sn (1 at 3.03, 2 at 3.24 and 1 at 3.35 Å), 2 Ca at 3.25 Å and 3 Eu (1 at 3.54 and 2 at 3.55 Å)"}, "shortest_distances_of_other_pairs_Å": {"Ca–Eu": 4.0}, "lowest_mixture_of_other_formulas": [{"formula": "CaRhSn2", "space_group": "Cmcm", "share_of_atoms": 0.5, "formation_energy_eV_per_atom": -0.697, "structure_is_from": "the Materials Project"}, {"formula": "EuRhSn2", "space_group": "Cmcm", "share_of_atoms": 0.5, "formation_energy_eV_per_atom": -0.726, "structure_is_by_analogy": true}], "energy_above_that_mixture_meV_per_atom": 1}, "structure": {"cell": {"a": 7.462, "b": 4.388, "c": 11.095}, "sites": [["Ca", "2a", 0, 0, 0], ["Eu", "2b", 0.5, 0, 0.1299], ["Rh", "2a", 0, 0, 0.2747], ["Rh", "2b", 0.5, 0, 0.8552], ["Sn", "4c", 0.201, 0, 0.7134], ["Sn", "4c", 0.2969, 0, 0.4183]], "relaxed_in": "r²SCAN", "before_relaxation": {"source": "a calculated one from the Open Quantum Materials Database", "space_group": "Amm2", "cell": {"a": 7.533, "b": 4.435, "c": 10.997}, "sites": [["Ca", "2a", 0, 0, 0], ["Eu", "2b", 0.5, 0, 0.1377], ["Rh", "2a", 0, 0, 0.277], ["Rh", "2b", 0.5, 0, 0.8607], ["Sn", "4c", 0.2017, 0, 0.7146], ["Sn", "4c", 0.2971, 0, 0.4241]]}}, "notes_on_the_results": {"notes": ["The formation energy is relative to fcc Ca, distorted bcc Eu (antiferromagnetic in r²SCAN), fcc Rh and grey Sn.", "The magnetic order is undecided, since the lowest states are too close to rank with confidence."]}, "run_times": {"relaxation_and_ground_state": ["The learned potential PET-OMat, first guess at the structure, which DFT may not use (8 atoms): 12 s on 4 vCPUs (AMD EPYC).", "r²SCAN single point, 2 runs (8 atoms, spin-polarised): 7 s (48 k-points) and 12 s (192 k-points, light settings) on 4 vCPUs (AMD EPYC).", "r²SCAN single point, 8 runs (spin-polarised): from 20 s (16 atoms, 96 k-points, light settings) to 97 s (16 atoms, 288 k-points) on 16 vCPUs (Intel Xeon), summing to 4.7 min.", "r²SCAN relaxation (8 atoms, 240 k-points, spin-polarised, 6 steps): 51 s on 16 vCPUs (Intel Xeon).", "r²SCAN single point with band energies (16 atoms, 288 k-points, bands at 188 k-points, spin-polarised): 2.8 min on 16 vCPUs (Intel Xeon).", "r²SCAN single point with density of states (16 atoms, 48 k-points, 384-point k-mesh for the density of states, spin-polarised): 64 s on 16 vCPUs (Intel Xeon).", "r²SCAN+SOC single point with density of states (16 atoms, 48 k-points, 384-point k-mesh for the density of states): 7.1 min on 16 vCPUs (Intel Xeon).", "Together these used 4.4 vCPU-hours."]}}